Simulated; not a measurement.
{"formula": "ZrCu2Ga3", "space_group": "Cmmm", "property": "electric field gradients and quadrupole couplings", "method": {"name": "r²SCAN", "program": "dft", "known_error": "In our tests on 74 crystals, 83 quadrupole couplings of various elements lay typically 10% from the measured ones, and within 25% four times in five, though small ones can be far off."}, "notes": ["The gradients are for atoms at rest. Vzz is the tensor's principal value of largest size. A coupling is the size of eQVzz/h, for the isotope's tabulated quadrupole moment Q (Stone, IAEA, INDC(NDS)-0833, 2021). A site's number counts its element's sites in the structure's order."], "caution": "Some of these results are doubtful; see the notes after them.", "structure": {"cell": {"a": 3.914, "b": 11.86, "c": 3.93}, "sites": [["Zr", "2a", 0, 0, 0], ["Cu", "4i", 0, 0.3143, 0], ["Ga", "2c", 0.5, 0, 0.5], ["Ga", "4j", 0, 0.1722, 0.5]], "relaxed_in": "r²SCAN", "starting_structure": "a calculated one from the Alexandria database"}, "values": {"sites": {"Zr": {"Vzz_1e21_V_per_m2": -2.54, "asymmetry": 0.43, "isotope": "91Zr", "quadrupole_coupling_size_MHz": 10.8, "highest_NQR_line_MHz": 3.14}, "Cu": {"Vzz_1e21_V_per_m2": 2.44, "asymmetry": 0.02, "Vzz_axis": "along c", "isotope": "63Cu", "quadrupole_coupling_size_MHz": 13.0, "highest_NQR_line_MHz": 6.5}, "Ga1": {"Vzz_1e21_V_per_m2": 10.8, "asymmetry": 0.45, "isotope": "69Ga", "quadrupole_coupling_size_MHz": 44.6, "highest_NQR_line_MHz": 23.0}, "Ga2": {"Vzz_1e21_V_per_m2": 5.52, "asymmetry": 0.29, "isotope": "69Ga", "quadrupole_coupling_size_MHz": 22.8, "highest_NQR_line_MHz": 11.6}}}, "ground_state": {"method": "r²SCAN", "program": "dft", "energy_above_hull_meV_per_atom": 99, "magnetic_order": "none"}, "notes_on_the_results": {"notes": ["By Löwdin's projections, Cu's d orbitals hold 9.70 electrons, and dxy + dx²−y² − (dxz + dyz)/2 − dz² is +0.01, with z along the axis of Vzz. These counts move charge from anions to cations, so they compare only between sites with like neighbours, and to about 0.03 electron. A positive imbalance makes Vzz more positive, but uneven p orbitals, which aren't counted, often outweigh it.", "At Zr, Ga1 and Ga2, a coarser mesh of k-points may change the gradient by up to a quarter, or by 0.04 × 10²¹ V/m² where it is small."]}, "run_times": {"this_property": ["r²SCAN single point with electric field gradients (6 atoms, 4,200 k-points): 20 s on 16 vCPUs (AMD EPYC).", "r²SCAN single point with electric field gradients (6 atoms, 2,112 k-points): 50 s on 4 vCPUs (Intel Xeon).", "r²SCAN single point (6 atoms, 972 k-points): 36 s on 4 vCPUs (Intel Xeon).", "Together these used 11 vCPU-minutes."]}}